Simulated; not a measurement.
{"film": "amorphous In–Ga–Zn oxide (In:Ga:Zn = 2:1:2)", "defect": "an oxygen vacancy", "method": "Plane-wave PAW DFT in VASP 6.6.1, with the potentials In_d, Ga_d_GW, Zn, O and H, at 450 eV, in a periodic amorphous cell of about 72 metal atoms, made self-consistent at the one k-point (¼, ¼, ¼). Each run begins with a rough one in PBEsol, which in a charged cell gives a BRMIX warning, as it starts from neutral atoms. Every run is a single point at a structure that r²SCAN relaxed in our DFT code, in a cell that a learned potential had quenched. A defect's structure is a minimum from a search about one site. It needn't be the lowest there, nor its charge the stable one. The cell has one defect for about 100 O, and a uniform background cancels any charge. Its O are matched to the perfect film's by the least movement, which also names any vacant site, and a distance from the defect is from the nearest of that site and its H. The O K edge is the absorption of X-rays by one O's 1s electron, in the dipole approximation, as the mean of three polarisations. The cell is made self-consistent, without spin, with a whole 1s electron or half of one taken from that O and from the cell, in the meta-GGA r²SCAN or LAK. With that density held, the empty levels are found at four special k-points. A line's energy is its level, plus the cost in total energy of the whole hole in the same functional, plus one constant for each method, which puts crystalline ZnO's highest peak at 537.6 eV, the median of seven published spectra, which span 1.1 eV. Lines are Gaussians, 1 eV wide at half height, and there are no vibrations or excitations of a second electron. Everything is for 528 to 548 eV. The edge is where the cross-section first reaches 0.25 Mb, the mean energy is weighted by it, and a peak is a maximum that stands out by 3% of the highest. An initial-state shift is the depth of r²SCAN's 1s level with no hole, less the mean in the perfect cell. For that, the levels of the half of the atoms that lie furthest from the defect are aligned with the perfect cell's. The O is the hydroxyl's, or at a vacancy the one within 4 Å whose level the vacancy changes most, up or down. It's compared with the O at the same site of the perfect film. A film's spectrum would be the mean over all its O. In, Ga and Zn count as bonded to O within 2.65, 2.35 and 2.5 Å, and to H within 2.45, 2.2 and 2.25, and H to O within 1.3.", "film's_making": "The film is modelled by 7 cubic, periodic and stoichiometric cells of 161 atoms, with no surface and no hydrogen of their own. A learned potential cooled each from a melt, at 10 K/ps from 1,900 to 700 K, at no pressure. 1 more of this film's cells was dropped for beginning to crystallise. r²SCAN relaxed the cells to zero pressure, though a cube keeps a shear stress of about 1 GPa, and aged them: it put a vacancy (neutral, and +2) or a proton at each O, or a hydride beside each metal atom, relaxed, undid that and relaxed again, and kept any form that was over 0.04 eV lower with no O–O or metal–metal bond. A wider search can still find lower ones. A sputtered or ALD film isn't made so, and its structure may differ.", "known_errors": "At three sites in r²SCAN with a whole hole, a 3×3×3 mesh in place of the four k-points changed the cross-section by 1% on average, and moved the edge and peaks by at most 0.1 eV, though a faint peak can come or go. No larger cell was tried, and no second code has repeated a spectrum.", "lab_check": "Six measured peaks of crystalline β-Ga₂O₃, In₂O₃ and Mg(OH)₂ were compared with our nearest ones. On the scale that we had fixed beforehand, from the highest peaks of ZnO and MgO, r²SCAN's with a whole hole were 1.0 eV off on average, or 30% of the peaks' spacing, which misses our bar of 15%. That matched different peaks of MgO, so after seeing the spectra we set the scale here on ZnO alone. On it the miss is 0.5 eV (15%) with a whole hole in either functional, which is no fresh test. Half a hole does as well on the oxides, but gives no separate first peak in the hydroxide. The heights weren't checked, and we found no measured spectrum of a film like these or of a defect.", "series": "O K edges: oxygen vacancies in amorphous In–Ga–Zn oxide (In:Ga:Zn = 2:1:2)", "cell": {"name": "cell 4, site 117", "atoms_with_no_defect": "In28 Ga14 Zn28 O91", "side_Å": 12.72, "film's_density_g/cm³": 6.03}, "charge": "0", "metals_about_the_vacant_site_in_the_perfect_film": "In2Zn2", "atoms_within_4_Å_of_the_defect_or_described_below,_by_their_numbers_in_this_cell,_xyz_in_Å": "the vacant site: 0.00 0.00 0.00; In 18: -0.20 1.07 -1.68; In 26: 1.31 -1.25 -1.18; O 153: 2.06 -1.08 0.77; Zn 49: 1.19 0.05 2.29; Zn 47: -2.12 -0.87 2.02; O 144: 0.01 -1.03 -2.93; O 111: -0.29 -0.81 3.03; O 155: 2.73 0.58 -1.53; O 87: -2.85 -0.37 -1.79; O 109: 0.29 -3.24 -1.16; O 149: -2.54 -2.23 0.70; O 154: -2.67 0.94 2.07; O 90: -0.72 3.48 0.21; O 79: 2.68 1.19 2.27; In 4: 3.71 0.40 0.31; Zn 61: -1.58 -3.51 -0.38; O 81: -1.79 2.18 -2.68; O 115: 0.92 2.28 -3.06", "about_this_form": ["In r²SCAN this form's highest filled level lies over the conduction edge or within 0.3 eV of it, so in a larger cell the band may take its electrons."], "O": "atom 87", "is": "the most changed O within 4 Å", "neighbours_(and_how_many_O_each_metal_has)": "Ga at 1.83 Å (4 O), Ga at 1.86 Å (5 O), Zn at 2.11 Å (5 O)", "from_the_defect_Å": 3.39, "in_the_perfect_film": "Ga at 1.84 Å (4 O), Ga at 1.88 Å (5 O), In at 2.38 Å (5 O)", "moved_from_there_Å": 0.36, "initial-state_shift_in_r²SCAN_eV": -0.4, "of_which_the_change_from_the_perfect_film_eV": -0.41, "absorption_in_the_perfect_film": {"cross-section_in_Mb_at_every_0.5_eV_from_528_eV": {"r²SCAN, whole hole": "0.00 0.00 0.00 0.00 0.00 0.00 0.02 0.05 0.13 0.32 0.63 0.97 1.05 0.96 0.90 0.81 0.79 0.79 0.86 1.05 1.08 0.93 0.81 0.71 0.55 0.43 0.36 0.33 0.33 0.33 0.32 0.31 0.31 0.32 0.34 0.34 0.30 0.28 0.27 0.26 0.26", "r²SCAN, half a hole": "0.00 0.00 0.00 0.00 0.00 0.02 0.04 0.09 0.17 0.30 0.49 0.76 0.92 0.99 0.95 0.88 0.83 0.81 0.95 1.19 1.31 1.26 1.19 1.02 0.80 0.62 0.50 0.45 0.45 0.46 0.42 0.40 0.39 0.40 0.41 0.37 0.35 0.32 0.30 0.30 0.31", "LAK, whole hole": "0.00 0.00 0.00 0.00 0.00 0.00 0.02 0.05 0.14 0.33 0.64 0.95 1.00 0.92 0.88 0.78 0.77 0.77 0.83 1.01 1.04 0.90 0.78 0.69 0.54 0.42 0.36 0.33 0.33 0.33 0.32 0.31 0.31 0.31 0.33 0.33 0.30 0.27 0.26 0.25 0.26"}, "peaks_in_eV_(and_Mb)": {"r²SCAN, whole hole": "533.8 (1.06), 537.8 (1.09), 545.2 (0.35)", "r²SCAN, half a hole": "534.6 (0.99), 538.0 (1.31)", "LAK, whole hole": "533.8 (1.02), 537.8 (1.06)"}, "edge_eV": {"r²SCAN, whole hole": 532.35, "r²SCAN, half a hole": 532.32, "LAK, whole hole": 532.33}, "mean_energy_eV": {"r²SCAN, whole hole": 538.32, "r²SCAN, half a hole": 538.7, "LAK, whole hole": 538.32}}, "absorption_with_the_defect": {"cross-section_in_Mb_at_every_0.5_eV_from_528_eV": {"r²SCAN, whole hole": "0.00 0.00 0.00 0.00 0.00 0.01 0.04 0.08 0.16 0.26 0.43 0.65 0.87 1.07 1.08 0.95 0.88 0.85 0.89 0.97 0.93 0.90 0.88 0.75 0.59 0.47 0.41 0.41 0.42 0.39 0.38 0.38 0.37 0.35 0.31 0.27 0.25 0.26 0.28 0.28 0.28", "r²SCAN, half a hole": "0.00 0.00 0.00 0.00 0.02 0.04 0.06 0.10 0.13 0.19 0.33 0.52 0.79 1.01 1.04 0.97 0.91 0.90 0.96 1.04 1.12 1.18 1.19 1.10 0.89 0.69 0.62 0.60 0.57 0.51 0.49 0.48 0.45 0.41 0.35 0.32 0.32 0.33 0.32 0.31 0.34", "LAK, whole hole": "0.00 0.00 0.00 0.00 0.00 0.02 0.04 0.09 0.17 0.27 0.43 0.63 0.84 1.03 1.04 0.91 0.87 0.84 0.86 0.93 0.89 0.85 0.84 0.74 0.58 0.47 0.41 0.41 0.42 0.40 0.38 0.37 0.36 0.34 0.30 0.26 0.24 0.25 0.27 0.27 0.28"}, "peaks_in_eV_(and_Mb)": {"r²SCAN, whole hole": "534.7 (1.10), 537.5 (0.97)", "r²SCAN, half a hole": "534.8 (1.05), 538.8 (1.20)", "LAK, whole hole": "534.7 (1.07), 537.5 (0.93)"}, "edge_eV": {"r²SCAN, whole hole": 532.45, "r²SCAN, half a hole": 532.74, "LAK, whole hole": 532.43}, "mean_energy_eV": {"r²SCAN, whole hole": 538.47, "r²SCAN, half a hole": 538.91, "LAK, whole hole": 538.47}}, "change_from_the_perfect_film_eV": {"edge": {"r²SCAN, whole hole": 0.1, "r²SCAN, half a hole": 0.42, "LAK, whole hole": 0.1}, "mean energy": {"r²SCAN, whole hole": 0.15, "r²SCAN, half a hole": 0.21, "LAK, whole hole": 0.14}}, "run_times": ["r²SCAN ground state, with core levels and field gradients, in VASP, 2 runs (160 to 161 atoms): 590 to 863 s each on 16 vCPUs (AMD EPYC, Intel Xeon).", "r²SCAN single point with a core hole, and its absorption at that density, in VASP, 2 runs (160 to 161 atoms): 1,314 to 2,549 s each on 16 vCPUs (AMD EPYC).", "r²SCAN single point with half a core hole, and its absorption at that density, in VASP, 2 runs (160 to 161 atoms): 1,820 to 2,076 s each on 16 vCPUs (AMD EPYC, Intel Xeon).", "LAK single point with a core hole, and its absorption at that density, in VASP, 2 runs (160 to 161 atoms): 1,421 to 1,962 s each on 16 vCPUs (AMD EPYC, Intel Xeon).", "LAK ground state, with core levels and field gradients, in VASP, 2 runs (160 to 161 atoms): 642 to 782 s each on 16 vCPUs (AMD EPYC, Intel Xeon)."]}